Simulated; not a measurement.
{"formula": "Sr2YSbO6", "space_group": "Fm-3m", "property": "refractive index and optical absorption", "method": {"name": "r²SCAN by independent particles, moved to HSE06's gap, without excitons, local fields, phonons or spin–orbit coupling", "program": "dft", "known_error": "In our tests on 54 crystals with direct gaps over 1.2 eV, it missed the refractive index measured below the gap by 3% on average, while Abbe numbers were about a quarter too high, and absorption near the edge was often only half the measured."}, "notes": ["If p, d or f levels of Sb form a band edge, spin–orbit coupling mixes them, which can brighten a weak or forbidden transition, though not one that parity forbids.", "The remaining notes are on the crystal's structure and ground state.", "A real form can lie above another if it is made at high pressure or temperature. DFT can also misrank two forms, as r²SCAN puts rutile above anatase, and hcp Co above bcc.", "The gap in r²SCAN is typically 20 to 30% too narrow, by our tests."], "caution": "The crystal's structure or ground state is in some doubt; see the notes after the results.", "values": {"refractive_index_at_long_wavelengths": 1.86, "electronic_permittivity": 3.47, "refractive_index_at_589_nm": 1.89, "abbe_number": 47, "onset_of_direct_absorption_at_1_per_μm_eV": 6.33, "onset_above_band_gap_eV": 0.83, "onset_of_direct_absorption_at_10_per_μm_eV": 6.89, "direct_absorption_at_589_nm_per_μm": 0, "efficiency_of_an_ideal_solar_cell_0.5_μm_thick_by_direct_absorption_percent": 0.0}, "structure": {"cell": {"a": 8.308}, "sites": [["Sr", "8c", 0.25, 0.25, 0.25], ["Y", "4a", 0, 0, 0], ["Sb", "4b", 0.5, 0.5, 0.5], ["O", "24e", 0.2632, 0, 0]], "relaxed_in": "r²SCAN", "starting_structure": "a calculated one from the Materials Project"}, "ground_state": {"method": "r²SCAN", "program": "dft", "energy_above_hull_meV_per_atom": 48, "magnetic_order": "none"}, "notes_on_the_results": {"notes": ["Every transition is moved up by 0.89 eV, which makes the least direct gap 5.50 eV, as in HSE06. That is also its band gap.", "The transition across r²SCAN's least direct gap, at Γ, is forbidden or nearly so: its Kane energy 2|p|²/m is under 0.01 eV. The first transition at that point whose mean Kane energy is 1 eV or more lies 0.83 eV higher.", "Direct absorption that is under 1 per μm, but can still matter in a thick piece, begins at the least direct gap of 5.50 eV.", "Up to 12 eV, the mean ε₂, smoothed, has a peak of 8.0 at 8.1 eV.", "The onsets share the error of HSE06's gap. In our tests on crystals other than halides to which it gave 4 to 6 eV, HSE06 missed 14 measured band gaps by 0.4 eV on average, nearly always too narrow, and 28 edges of absorption by as much, either way.", "The remaining notes are on the crystal's structure and ground state.", "The crystal lies 48 meV per atom above another structure of this formula, one from the Materials Project in space group P2_1/c."]}, "run_times": {"this_property": ["HSE06 single point (10 atoms, 4×4×4 k-mesh): 9 s on 16 vCPUs (AMD EPYC).", "r²SCAN single point with independent-particle optics, 2 runs (10 atoms, 5×5×5 k-mesh): 7 s (1 k-point for the optics, 35 empty bands) and 37 s (47 empty bands) on 4 vCPUs (AMD EPYC).", "Together these used 5.3 vCPU-minutes."]}}